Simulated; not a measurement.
{"formula": "Dy3CuSnS7", "space_group": "P6_3", "property": "effective masses", "method": {"name": "r²SCAN without spin–orbit coupling or phonons, as the bare bands' conductivity masses, averaged over each edge's carriers at 300 K", "program": "Our DFT code and BoltzTraP2 26.3.1", "known_error": "We have no test with 4f electrons in the core, and in our tests against HSE06 with spin–orbit coupling, r²SCAN's mean masses were 8% off for the electrons of 12 semiconductors and 13% off for the holes of nine, which were mostly too light."}, "notes": ["A carrier's mass is the harmonic mean over directions.", "The distance to the next band is the least at one k-point, among the states within 0.1 eV of the edge.", "Spin–orbit coupling on its heavy atoms can change the masses markedly.", "Real 4f levels, which are left out, can lie within the gap, and then take the place of a band edge.", "Coordinates of k are in the reciprocal axes of the conventional cell.", "The remaining notes are on the crystal's structure and ground state.", "Dy is calculated as trivalent, with its 4f electrons held in the core, so their moment and levels are left out. Its PAW file is pslibrary's, regenerated with an added f projector that was set by agreement with VASP.", "r²SCAN puts Cu's and Ag's filled d levels too high, so such a compound's gap is typically 0.6 to 1.1 eV too narrow, and can close.", "The ground state's values with spin–orbit coupling are our DFT code's without it, plus the changes that VASP finds in r²SCAN, since our DFT code can't add it with our PAW files that hold 4f electrons in the core."], "structure": {"cell": {"a": 9.712, "c": 6.245}, "sites": [["Dy", "6c", 0.1532, 0.3602, 0], ["Cu", "2a", 0, 0, 0.1158], ["Sn", "2b", "1/3", "2/3", 0.4348], ["S", "2b", "1/3", "2/3", 0.8162], ["S", "6c", 0.0825, 0.5607, 0.2544], ["S", "6c", 0.1165, 0.2613, 0.5823]], "relaxed_in": "r²SCAN", "starting_structure": "a calculated one from the Materials Project"}, "values": {"electron_mass_mₑ": 0.75, "electron_masses_by_direction_mₑ": {"in the ab plane": 1.5, "along c": 0.37}, "electron_density_of_states_mass_mₑ": 1.4, "effective_density_of_conduction_states_at_300_K_per_cm3": 4.2e+19, "conduction_bottom_at": "near k = (0, 0, 0.35)", "distance_to_the_next_conduction_band_eV": 0.32, "hole_mass_mₑ": 1.3, "hole_masses_by_direction_mₑ": {"in the ab plane": 1.0, "along c": 2.7}, "hole_density_of_states_mass_mₑ": 1.9, "effective_density_of_valence_states_at_300_K_per_cm3": 6.6e+19, "valence_top_at": "near k = (0, 0, 0.35)", "distance_to_the_next_valence_band_eV": 0.0}, "ground_state": {"method": "r²SCAN", "program": "our DFT code", "energy_above_hull_meV_per_atom": 11, "magnetic_order_without_4f_moments": "none"}, "run_times": {"this_property": ["Our DFT code, r²SCAN single point with band energies, 6 runs (24 atoms, 36 k-points): from 18 s (bands at 20 k-points) to 87 s (bands at 320 k-points) on 16 vCPUs (AMD EPYC), summing to 6.7 min.", "Our DFT code, r²SCAN single point with band energies (24 atoms, 36 k-points, bands at 1 k-point): 30 s on 4 vCPUs (AMD EPYC).", "BoltzTraP2, band interpolation and Boltzmann transport (24 atoms, 6 bands, 617 irreducible k-points): 15 s on 4 vCPUs (Intel Xeon).", "Together these used 1.8 vCPU-hours."]}}